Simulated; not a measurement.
{"defect": "La in place of Al", "place": "5.5 Å from the electrode's outer plane at interface 1, in the amorphous Al₂O₃", "stack": "amorphous Al₂O₃ between Mo(110) electrodes with 6.2 more O per nm²", "series": ["La in place of the oxide's cation, in a stack of amorphous Al₂O₃ between Mo(110) electrodes with 6.2 more O per nm², by its depth"], "model": "The clean cell has 259 atoms and an area of 112 Å², with sides of 10.3 and 10.9 Å. It repeats the electrode and the oxide with no vacuum, so it's a shorted capacitor with two interfaces, whose outer planes of metal are 19.3 Å apart. The electrode is 5 atomic planes of bcc Mo(110). It has r²SCAN's lattice. The oxide has 7 O atoms beyond its formula for each interface. So thin a glass lies partly in layers along the electrodes. The learned potential PET-MAD melted the oxide and cooled it over 19 ps to its bulk's density, with springs that kept the electrode whole and the layers from mixing. r²SCAN took one of 3 such stacks, in which less space charge was frozen than in the lowest, tried 14 local disturbances on it (none of the last round lowered it by over 0.06 eV), and relaxed its atoms and period. It is one model, and a real interface has many structures. A barrier comes from a straight line through the oxide's inner potentials, extended towards the metal, though in a glass they can bend. ", "method": "Plane-wave PAW DFT, with waves that fade out about a cutoff of 510 eV and end at 561, a shifted 2×2×1 k-mesh and 0.2 eV of Gaussian smearing, extrapolated to none. The meta-GGA r²SCAN and the screened hybrid HSE06 each relaxed all the atoms, and the meta-GGA LAK is a single point on r²SCAN's structures. Each functional's last run had a search for lower electronic states, and a free spin unless a note says otherwise. A hybrid gives the oxide the widest gap of these, and is the least suited to the metal. The learned potential PET-MAD relaxed 24 starts at this site. r²SCAN relaxed 5 of the resulting forms, and then the lowest with its ions moved as for a higher and a lower charge. HSE06 began from r²SCAN's lowest, from any near rival of another charge, and with those moves if a level lay near the Fermi level. Before r²SCAN's lowest form was chosen, another learned potential relaxed 64 distortions of the best so far, and r²SCAN relaxed 1 of the new forms that it gave. The lattice is the clean stack's. Every formation energy includes r²SCAN's step to a 4×4×1 mesh, which is −0.00 eV. The oxide's band edges are its bulk's in the same functional, lined up by the potential at its inner atoms. A glass's lie in the tails of its bands. The cell is neutral, so any charge on the defect comes from the electrodes, whose Fermi level sets it. Every value is for this cell's 8.9 × 10¹³ defects per cm², with no correction to a lone defect. Inside the oxide that density favours smaller charges, lowers a positive defect's levels and raises a negative one's. No value has vibrations or temperature.", "known_errors": "Against 10 measured barriers for electrons, in stacks with stoichiometric interfaces, HSE06 was 1.34 eV off on average (42% of their size), mostly too low. That failed our check, as it did no better between like cases than predicting no change. Against 8 measured barriers for electrons, in stacks with oxidised interfaces, HSE06 was 0.80 eV off on average (25% of their size), mostly too low. That failed our check, as it did no better between like cases than predicting no change. A defect's shift of the barrier had the measured sign in 9 of 9 cases in HSE06, as a median over sites, though 7 of those medians were under 0.1 eV. No formation energy or size of a shift was checked. Where this model's barriers differ from a real gate's, a defect inside the oxide can take another charge there, and its energy differs by about its charge times that. In r²SCAN, doubling the cell's area (at one k-point) lowered the formation energies of charged defects inside the oxide by 0.07 to 0.21 eV in HfO₂ (four cases, averaging 3.5% of their mean size) and by 0.4 to 0.5 eV in SiO₂ (three, 23%). It moved two in amorphous Al₂O₃ by −0.1 and +0.7 eV, the second of which had rebuilt the small cell's glass, and two at an interface by up to 0.06 eV. A harder search, from other random starts, agreed within 0.02 eV in 22 of 23 sampled cases, and lowered one O vacancy in a glass by 1.4 eV (23%). Both used only PET-MAD. Further starts from another learned potential lowered 5 of 50 cases by over 0.1 eV, by a median of 0.4 eV (19%) and up to 4.8, and the method says whether this case had those. No search annealed, so a lower form can still be missed, above all in a glass.", "notes": ["In HSE06 and r²SCAN the bonding also changed over 5 Å from the defect (Mo80–O165), which is particular to this model, and the bands' shifts include that dipole.", "In HSE06 charge 0 is only 0.07 eV higher.", "In LAK charge 0 is only 0.08 eV higher.", "In r²SCAN charge 0 is only 0.08 eV higher."], "conventions": "A formation energy exchanges atoms with double hcp La and fcc Al. A solid element has its r²SCAN structure and no spin, and a hybrid's energy for a metal is a doubtful zero. Edges and peaks count from the Fermi level, and the near atoms' places from the defect, with z rising through the oxide from interface 1 to 2. The barrier runs from the Fermi level to the oxide's conduction edge, and HSE06's is for its own relaxed stack. The bands' shift fades towards a far electrode because the two are shorted. A peak is one in the density of Kohn–Sham states on the oxide's atoms near the defect, between −5 and +2.8 eV, and isn't a charge transition level. An orbital of both spins that lay wholly on those atoms would count as two states. The defect's charge state counts from the clean site, and is inferred from the count of electrons, the spin and the electrode's gain of Bader electrons, where those agree. Other charge states are given if they were found within 0.7 eV in r²SCAN, or 0.35 in HSE06. The electrode's gain is a tenth to four fifths of the charge, since the oxide's polarisation offsets part of it, and its outer layer can take part.", "the_site_in_the_clean_stack_in_r²SCAN": [{"atom": "Al101", "bonds_angstrom": ["O 1.81", "O 1.87", "O 1.88", "O 1.95", "O 1.96"], "bader_charge": 2.59}], "inferred_charge_state": {"HSE06": "not clear", "LAK": "not clear", "r²SCAN": "not clear"}, "other_charge_states_found_eV_higher": {"HSE06": {"0": 0.07}, "LAK": {"0": 0.08}, "r²SCAN": {"0": 0.08}}, "electron_barrier_of_the_clean_interface_eV": {"HSE06": 1.69, "LAK": 1.5, "r²SCAN": 1.46}, "agreement_of_the_functionals": {"formation_energy": "the same sign in all, with a spread of 0.10 eV, or 23% of its mean size"}, "relaxed_structure": {"HSE06": {"bonds_angstrom": {"La260": {"O141": 2.28, "O89": 2.33, "O108": 2.35, "O172": 2.52, "O205": 2.66, "O130": 3.02}}, "new_bonds_between_host_atoms_angstrom": {"Mo78–Al217": 3.1, "Mo80–Al217": 3.16}, "broken_bonds_angstrom": {"Mo80–O165": 2.93, "O172–Al217": 3.02}, "largest_move_of_a_host_atom_angstrom": {"within 5 Å": 0.87, "beyond": 0.34}, "near_atoms_angstrom": {"La260": [0.0, 0.0, 0.0], "O141": [1.99, 1.0, 0.51], "O89": [-0.75, 0.85, 2.04], "O108": [-0.17, 1.45, -1.84], "O172": [-1.37, -2.11, 0.22], "O205": [0.71, -1.49, -2.09], "O130": [-1.97, -0.65, -2.2], "Al161": [-1.7, 1.09, -2.56], "O223": [1.12, -3.14, 0.17], "O81": [-1.36, 3.05, 0.54], "O87": [2.47, 0.94, -2.17], "Al207": [0.22, 0.52, 3.44], "Al116": [-0.42, -3.25, 1.21], "Al107": [-2.15, 2.1, 1.93], "Al120": [1.23, 2.2, -2.54], "Al136": [3.27, 1.42, -0.65], "Al204": [3.26, 0.27, 1.64]}}, "r²SCAN": {"bonds_angstrom": {"La260": {"O141": 2.29, "O89": 2.33, "O108": 2.35, "O172": 2.52, "O205": 2.65, "O130": 3.01}}, "new_bonds_between_host_atoms_angstrom": {"Mo78–Al217": 3.13, "Mo80–Al217": 3.16}, "broken_bonds_angstrom": {"Mo80–O165": 2.97, "O172–Al217": 2.98}, "largest_move_of_a_host_atom_angstrom": {"within 5 Å": 0.85, "beyond": 0.27}}}, "other_minima_without_the_electronic_search": {"HSE06": [{"eV_higher": 0.07, "bonded_to": "seven O"}], "r²SCAN": [{"eV_higher": 0.08, "bonded_to": "seven O"}, {"eV_higher": 0.41, "bonded_to": "seven O"}, {"eV_higher": 0.5, "bonded_to": "six O"}]}, "electrons": {"HSE06": {"oxide_edges_nearest_the_defect_in_the_clean_stack_eV": {"valence": -3.77, "conduction": 1.67}, "those_edges_as_the_layer_of_defects_shifts_them_eV": {"valence": -3.26, "conduction": 2.18}, "peaks_that_it_adds_in_that_gap": [{"eV": -2.75, "state": "filled", "states_on_the_near_atoms": 0.5, "mostly_on": ["O81"]}], "bader_electrons_gained_by_the_electrode": -0.2, "bader_charges": {"La260": 2.28, "O141": -1.61, "O89": -1.63, "O108": -1.64, "O172": -1.66, "O205": -1.71, "O130": -1.73}, "their_changes_from_the_clean_stack": {"O141": 0.1, "O89": 0.08, "O108": 0.08, "O172": 0.05, "O205": 0.02, "O130": 0.0}, "spin_on_the_near_atoms_muB": 0.0, "shift_of_the_oxide's_bands_eV_by_distance_from_that_interface": {"4 Å": 0.37, "8 Å": 0.56, "10 Å": 0.47, "13 Å": 0.28, "16 Å": 0.11}}, "LAK": {"oxide_edges_nearest_the_defect_in_the_clean_stack_eV": {"valence": -2.99, "conduction": 1.49}, "those_edges_as_the_layer_of_defects_shifts_them_eV": {"valence": -2.48, "conduction": 2.0}, "peaks_that_it_adds_in_that_gap": [{"eV": -1.99, "state": "filled", "states_on_the_near_atoms": 0.6, "mostly_on": ["O81"]}], "bader_electrons_gained_by_the_electrode": -0.26, "bader_charges": {"La260": 2.24, "O141": -1.61, "O89": -1.63, "O108": -1.64, "O172": -1.67, "O205": -1.71, "O130": -1.73}, "their_changes_from_the_clean_stack": {"O141": 0.11, "O89": 0.09, "O108": 0.09, "O172": 0.05, "O205": 0.02, "O130": 0.01}, "spin_on_the_near_atoms_muB": 0.0, "shift_of_the_oxide's_bands_eV_by_distance_from_that_interface": {"4 Å": 0.35, "8 Å": 0.55, "10 Å": 0.47, "13 Å": 0.3, "16 Å": 0.12}}, "r²SCAN": {"oxide_edges_nearest_the_defect_in_the_clean_stack_eV": {"valence": -2.93, "conduction": 1.44}, "those_edges_as_the_layer_of_defects_shifts_them_eV": {"valence": -2.44, "conduction": 1.93}, "peaks_that_it_adds_in_that_gap": [{"eV": -1.94, "state": "filled", "states_on_the_near_atoms": 0.6, "mostly_on": ["O81"]}], "bader_electrons_gained_by_the_electrode": -0.2, "bader_charges": {"La260": 2.23, "O141": -1.6, "O89": -1.63, "O108": -1.64, "O172": -1.66, "O205": -1.71, "O130": -1.73}, "their_changes_from_the_clean_stack": {"O141": 0.11, "O89": 0.09, "O108": 0.09, "O172": 0.06, "O205": 0.02, "O130": 0.01}, "spin_on_the_near_atoms_muB": 0.0, "shift_of_the_oxide's_bands_eV_by_distance_from_that_interface": {"4 Å": 0.33, "8 Å": 0.53, "10 Å": 0.46, "13 Å": 0.28, "16 Å": 0.12}}}, "run_times": ["search of the defect's forms with the learned potential PET-MAD (259 atoms): 375 s on 16 vCPUs (AMD EPYC).", "relaxation with r²SCAN, 10 runs (259 atoms): 69 to 1,730 s each on 16 vCPUs (AMD EPYC, Intel Xeon).", "single point with r²SCAN, 5 runs (259 atoms): 315 to 1,130 s each on 16 vCPUs (AMD EPYC, Intel Xeon).", "relaxations with a learned potential, and not DFT (259 atoms): 17 s on one shared H100.", "single point with HSE06, 3 runs (259 atoms): 152 to 173 s each on one H200.", "relaxation with HSE06 (259 atoms): 38 s on one H100.", "single point with HSE06 (259 atoms): 148 s on one H100.", "relaxation with HSE06, 3 runs (259 atoms): 42 to 52 s each on one H200.", "single point with LAK, 3 runs (259 atoms): 894 to 2,016 s each on 16 vCPUs (AMD EPYC, Intel Xeon)."]}